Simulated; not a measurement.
{"formula": "K2AlH4F", "space_group": "P4/mmm", "property": "effective masses", "method": {"name": "r²SCAN without spin–orbit coupling or phonons, as the bare bands' conductivity masses, averaged over each edge's carriers at 300 K", "program": "The DFT code and BoltzTraP2 26.3.1", "known_error": "In our tests against HSE06 with spin–orbit coupling, r²SCAN's mean masses were 8% off for the electrons of 12 semiconductors and 13% off for the holes of nine, which were mostly too light."}, "notes": ["A carrier's mass is the harmonic mean over directions.", "The distance to the next band is the least at one k-point, among the states within 0.1 eV of the edge.", "The remaining notes are on the crystal's structure and ground state.", "The gap in r²SCAN is typically 20 to 30% too narrow, by our tests."], "structure": {"cell": {"a": 5.795, "c": 3.79}, "sites": [["K", "2e", 0, 0.5, 0.5], ["Al", "1a", 0, 0, 0], ["H", "4j", 0.211, 0.211, 0], ["F", "1b", 0, 0, 0.5]], "relaxed_in": "r²SCAN", "starting_structure": "a calculated one, made by putting other elements into a structure from the Materials Project or the Crystallography Open Database and relaxing it with the learned potential PET-OMat"}, "values": {"electron_mass_mₑ": 0.55, "electron_masses_by_direction_mₑ": {"in the ab plane": 0.46, "along c": 0.9}, "electron_density_of_states_mass_mₑ": 0.57, "effective_density_of_conduction_states_at_300_K_per_cm3": 1.1e+19, "conduction_bottom_at": "Γ", "distance_to_the_next_conduction_band_eV": 1.67, "hole_mass_mₑ": 1.1, "hole_masses_by_direction_mₑ": {"in the ab plane": 0.9, "along c": 1.6}, "hole_density_of_states_mass_mₑ": 1.1, "effective_density_of_valence_states_at_300_K_per_cm3": 2.7e+19, "valence_top_at": "Z", "distance_to_the_next_valence_band_eV": 2.56}, "ground_state": {"method": "r²SCAN", "program": "dft", "energy_above_hull_meV_per_atom": 38, "magnetic_order": "none"}, "run_times": {"this_property": ["r²SCAN single point with band energies, 4 runs (8 atoms, 72 k-points): from 7 s (bands at 19 k-points) to 11 s (bands at 119 k-points) on 4 vCPUs (Intel Xeon), summing to 36 s.", "r²SCAN single point with band energies, 2 runs (8 atoms, 72 k-points, bands at 320 k-points): 6 to 7 s each on 16 vCPUs (Intel Xeon).", "BoltzTraP2, band interpolation and Boltzmann transport (8 atoms, 2 bands, 276 irreducible k-points): 17 s on 4 vCPUs (AMD EPYC).", "Together these used 7.0 vCPU-minutes."]}}